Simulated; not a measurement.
{"material": "amorphous Hf₆₆Sc₂₂Si₁₂ oxynitride with 22% N", "family": "amorphous high-κ oxides", "design": {"base": "Hf", "second": "Si", "second_percent": 12, "third": "Sc", "third_percent": 22, "fourth": null, "fourth_percent": 0, "nitrogen": 22}, "nominal_atomic_percent": {"Hf": 24.42, "N": 13.86, "O": 49.14, "Sc": 8.14, "Si": 4.44}, "method": "One cell of this glass, which learned potentials quenched from the melt and DFT then relaxed. One cell's values scatter about the glass's. Springs kept the hot anions from pairing. So fast a quench leaves more disorder than a real glass has, and the composition may really crystallise or unmix. VASP then calculated the cells in r²SCAN+rVV10 at one k-point, without spin. A cell counts as relaxed if no force is over 0.15 eV/Å. A learned potential proposes how the ions follow a strain or a field, and directions in which it slides are pinned. That can leave one cell's modulus a fifth too high. The moduli are Voigt's averages, an upper bound. Neighbours are counted within 1.32 times the cation's usual distance to its three nearest anions, and their means are over the cations. The mean bond length averages each kind of bond's median. The formation energy is from the elements' crystals and molecules, whose runs had their own cutoff and k-meshes, with no correction. The electrons' responses are plain r²SCAN's. The spectrum is of independent electrons on a finer mesh, with the empty bands raised by HSE06's shift. Tauc's line is fitted where α is 30,000 to 200,000 per cm, and no gap is given where it ends well below the cells' lowest transitions. The index is at 633 nm, from ε∞ in a finite field, with that spectrum's dispersion.", "check_against_measurements": {"summary": "Against measurements on dense films and bulk glasses of oxides and oxynitrides, this method's mean error, and its root-mean-square error in a change, were: density 1% low and 5% (45 cases); Young's modulus 18% low and 21% (29 cases); index 1% high and 3% (34 cases); dielectric constant κ 3% low and 37% (76 cases); Tauc gap 13% low and 23% (31 cases, and 1 with no value). Over amorphous materials of all sorts, they were 1% high and 2% for 50 bond lengths, and 1% high and 13% for 53 coordination numbers. No formation energy or thermal conductivity was compared.", "properties": {"density": {"bar": "met", "least_change_taken_as_resolved": "12%"}, "Young's modulus": {"bar": "missed, with an error in a change of 21% (23% among films), against a bar of 11% and 64% for predicting no change", "least_change_taken_as_resolved": "26%"}, "refractive index": {"bar": "missed, with an error in a change of 4.1% among films, against a bar of 3.5% and 19% for predicting no change", "least_change_taken_as_resolved": "7%"}, "dielectric constant κ": {"bar": "missed, with an error in a change of 37% (45% among films), against a bar of 15% and 90% for predicting no change", "least_change_taken_as_resolved": "57%"}, "Tauc gap": {"bar": "missed, with an error in a change of 23%, against a bar of 9% and 39% for predicting no change", "least_change_taken_as_resolved": "26%"}, "mean bond length": {"bar": "missed, with an error in a change of 2.7% among films, against a bar of 2% and 22% for predicting no change", "least_change_taken_as_resolved": "4%"}, "mean coordination number": {"bar": "missed, with an error in a change of 13% (15% among films), against a bar of 10% and 69% for predicting no change", "least_change_taken_as_resolved": "17%"}}}, "atoms_in_the_cell": {"Hf": 24, "N": 14, "O": 49, "Sc": 8, "Si": 5}, "density_g_per_cm3": 7.667, "youngs_modulus_gpa": 161.62, "mean_coordination": 5.757, "mean_bond_length_angstrom": 2.076, "formation_energy_ev_per_atom": -3.195, "bulk_modulus_gpa": 130.07, "shear_modulus_gpa": 62.503, "failures": [], "structure_from_the_learned_potential": {"cubic_cell_side_angstrom": 10.785, "positions_angstrom": {"Hf": [[0.909, 5.421, 1.645], [10.779, 8.264, 10.136], [4.933, 9.478, 5.419], [8.748, 10.483, 1.043], [5.096, 5.821, 0.312], [3.276, 4.326, 6.415], [2.928, 8.384, 0.656], [2.236, 7.173, 4.256], [4.084, 2.644, 9.307], [0.208, 1.632, 6.083], [4.024, 0.65, 2.108], [1.843, 9.388, 7.829], [6.193, 1.684, 6.958], [6.105, 4.706, 8.064], [0.921, 1.628, 2.844], [0.856, 3.198, 8.666], [6.611, 0.657, 3.899], [6.425, 2.826, 0.989], [0.347, 6.883, 6.785], [5.828, 10.67, 10.228], [0.837, 0.553, 10.631], [7.325, 7.872, 9.837], [8.522, 2.168, 9.083], [3.777, 4.117, 2.78]], "N": [[10.309, 1.005, 1.554], [5.511, 3.958, 10.043], [1.759, 9.534, 9.939], [0.334, 4.829, 9.773], [9.632, 5.268, 1.301], [7.103, 9.353, 0.463], [1.232, 8.514, 5.638], [5.019, 10.106, 3.333], [1.309, 7.047, 0.394], [7.554, 1.356, 0.018], [10.06, 8.825, 1.169], [8.039, 3.134, 2.41], [4.79, 3.207, 7.32], [8.552, 4.797, 4.402]], "O": [[3.152, 4.805, 0.804], [5.832, 7.971, 6.398], [6.991, 7.369, 3.657], [2.978, 2.294, 3.059], [5.652, 9.039, 9.112], [10.677, 8.532, 8.002], [1.028, 0.346, 7.438], [6.878, 6.663, 0.905], [4.533, 5.823, 7.08], [3.795, 7.118, 10.007], [7.396, 3.209, 7.781], [1.614, 2.994, 6.501], [7.934, 10.27, 2.934], [5.557, 1.954, 2.657], [0.72, 3.398, 1.951], [2.126, 1.928, 9.691], [9.243, 7.236, 5.604], [4.389, 7.338, 1.687], [5.134, 1.013, 8.609], [4.722, 1.616, 0.343], [10.303, 9.199, 3.693], [9.849, 10.36, 9.837], [5.624, 4.616, 2.002], [4.357, 4.637, 4.676], [7.741, 0.673, 7.944], [1.91, 7.157, 8.144], [9.921, 5.255, 6.893], [9.993, 2.423, 7.57], [8.087, 8.565, 8.206], [4.092, 7.691, 4.57], [1.135, 0.364, 4.552], [5.129, 0.8, 5.539], [0.281, 6.845, 3.078], [6.068, 6.425, 9.19], [10.092, 2.396, 4.308], [8.488, 4.043, 10.132], [7.202, 5.634, 6.513], [3.691, 9.343, 7.082], [2.06, 0.469, 1.524], [9.84, 10.388, 5.836], [1.879, 8.654, 2.563], [7.524, 2.185, 5.017], [6.994, 9.966, 5.342], [2.712, 4.202, 8.54], [4.366, 9.915, 0.681], [1.857, 5.866, 5.794], [10.402, 2.178, 10.008], [9.195, 6.784, 9.823], [2.326, 5.422, 3.178]], "Sc": [[2.2, 5.85, 9.672], [7.877, 5.469, 2.459], [9.649, 3.006, 1.082], [8.285, 8.739, 4.513], [4.64, 7.715, 8.049], [5.642, 6.406, 5.242], [9.183, 9.995, 7.819], [5.994, 8.482, 2.102]], "Si": [[9.574, 5.289, 10.378], [0.227, 8.353, 2.438], [8.714, 5.655, 5.851], [0.33, 9.765, 4.996], [8.554, 3.139, 4.071]]}}, "structure_relaxed_by_dft": {"cubic_cell_side_angstrom": 10.768, "positions_angstrom": {"Hf": [[0.904, 5.402, 1.666], [10.76, 8.229, 10.111], [4.926, 9.467, 5.417], [8.734, 10.464, 1.061], [5.093, 5.812, 0.314], [3.275, 4.322, 6.396], [2.931, 8.371, 0.658], [2.255, 7.156, 4.219], [4.071, 2.633, 9.29], [0.206, 1.654, 6.059], [3.998, 0.659, 2.094], [1.841, 9.387, 7.817], [6.181, 1.68, 6.954], [6.093, 4.697, 8.045], [0.913, 1.625, 2.845], [0.848, 3.194, 8.642], [6.573, 0.691, 3.899], [6.397, 2.813, 0.97], [0.366, 6.876, 6.764], [5.828, 10.649, 10.2], [0.841, 0.55, 10.595], [7.303, 7.852, 9.82], [8.509, 2.172, 9.061], [3.81, 4.086, 2.773]], "N": [[10.296, 1.007, 1.541], [5.509, 3.943, 10.032], [1.766, 9.504, 9.921], [0.323, 4.833, 9.741], [9.607, 5.264, 1.304], [7.095, 9.335, 0.467], [1.246, 8.505, 5.621], [5.012, 10.093, 3.316], [1.311, 7.029, 0.4], [7.541, 1.349, 0.026], [10.049, 8.805, 1.16], [8.01, 3.109, 2.416], [4.783, 3.196, 7.316], [8.534, 4.799, 4.396]], "O": [[3.17, 4.765, 0.803], [5.82, 7.956, 6.399], [6.982, 7.36, 3.664], [2.951, 2.288, 3.059], [5.645, 9.008, 9.102], [10.673, 8.513, 7.987], [0.986, 0.35, 7.436], [6.878, 6.658, 0.897], [4.529, 5.812, 7.06], [3.789, 7.098, 10.0], [7.387, 3.204, 7.757], [1.61, 2.998, 6.489], [7.899, 10.26, 2.939], [5.506, 1.98, 2.663], [0.7, 3.391, 1.953], [2.123, 1.918, 9.667], [9.235, 7.235, 5.584], [4.378, 7.31, 1.703], [5.116, 1.002, 8.594], [4.72, 1.607, 0.338], [10.287, 9.191, 3.674], [9.836, 10.325, 9.828], [5.654, 4.623, 2.004], [4.374, 4.613, 4.667], [7.71, 0.658, 7.967], [1.944, 7.16, 8.124], [9.913, 5.251, 6.88], [9.963, 2.417, 7.549], [8.083, 8.537, 8.186], [4.103, 7.68, 4.564], [1.131, 0.371, 4.557], [5.116, 0.812, 5.514], [0.303, 6.83, 3.086], [6.05, 6.402, 9.181], [10.054, 2.385, 4.302], [8.46, 4.035, 10.117], [7.195, 5.637, 6.508], [3.692, 9.338, 7.078], [2.046, 0.469, 1.506], [9.803, 10.354, 5.818], [1.891, 8.645, 2.565], [7.496, 2.195, 5.03], [6.97, 9.967, 5.336], [2.705, 4.192, 8.52], [4.376, 9.889, 0.69], [1.866, 5.863, 5.778], [10.384, 2.182, 9.982], [9.174, 6.771, 9.802], [2.358, 5.401, 3.169]], "Sc": [[2.205, 5.836, 9.649], [7.834, 5.46, 2.454], [9.622, 2.992, 1.085], [8.276, 8.755, 4.508], [4.611, 7.693, 8.035], [5.645, 6.393, 5.224], [9.169, 9.977, 7.81], [5.977, 8.489, 2.104]], "Si": [[9.55, 5.28, 10.366], [0.234, 8.336, 2.428], [8.706, 5.659, 5.839], [0.326, 9.75, 4.984], [8.524, 3.141, 4.071]]}}, "run_times": ["melt and quench on the learned potential PET-MAD-S 1.6 (with VASP's single points, to correct its pressure), 6 runs (100 atoms): 5,963 to 9,784 s each on 4 vCPUs (AMD EPYC).", "r²SCAN+rVV10 relaxation in VASP, 6 runs (100 atoms): 321 to 1,356 s each on 16 vCPUs (AMD EPYC, Intel Xeon).", "r²SCAN response to a field in VASP, 4 runs (100 atoms): 1,177 to 2,748 s each on 16 vCPUs (AMD EPYC, Intel Xeon).", "r²SCAN+rVV10 force constants in VASP, 4 runs (100 atoms): 769 to 1,359 s each on 16 vCPUs (AMD EPYC).", "r²SCAN+rVV10 elastic constants in VASP, 6 runs (100 atoms): 813 to 1,698 s each on 16 vCPUs (AMD EPYC, Intel Xeon).", "HSE06 levels in VASP, 4 runs (100 atoms): 149 to 350 s each on 16 vCPUs (AMD EPYC, Intel Xeon).", "r²SCAN optical spectrum in VASP, 4 runs (100 atoms): 512 to 1,264 s each on 16 vCPUs (AMD EPYC)."]}